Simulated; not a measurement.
{"title": "S in place of Ge, by its depth in H-covered Ge(111)", "sort": "surface segregation", "process": "epitaxy on Ge from the vapour, or its doping, pretreatment or contamination", "equation": "S (deep) + Ge (shallow) → S (shallow) + Ge (deep)", "surface": "H-covered Ge(111): unreconstructed. Each dangling bond bears H.", "series": [{"series": "surface segregation, as the dopant changes (crystal: Ge; face: (111); cover: H)", "what_changes": "the dopant", "here": "S"}, {"series": "surface segregation, as the crystal changes (dopant: S; face: (111); cover: H)", "what_changes": "the crystal", "here": "Ge"}, {"series": "surface segregation, as the face changes (dopant: S; crystal: Ge; cover: H)", "what_changes": "the face", "here": "(111)"}], "method": {"slab": "The slab has 12 atomic layers, and was built at the bulk's r²SCAN+rVV10 lattice constants. Its lowest two layers are held, as is the underside's ending of H. The top's reconstruction and cover were chosen, and weren't tested against others. The dopant was relaxed from the lattice's sites, and from those with four neighbours in the lattice also with one bond stretched. No other form, such as an interstitial, was searched for. For this record DFT relaxed all but the 27 held atoms of the slab's 126 (Ge₁₀₇H₁₈S), in a periodic cell of 12.00 by 12.00 Å at 120° (1.25 nm²) that is 32.5 Å high.", "dft": "Plane-wave PAW DFT in our DFT code, with a cutoff of 510 eV (around which the plane waves fade out), a 2×2 mesh of k-points shifted from Γ by 0.5 and 0.5 of a step, Gaussian smearing of 0.02 eV and a dipole correction. Each gas is one molecule in a box, at the same cutoff. Structures were converged on r²SCAN+rVV10's own forces, to 0.03 eV/Å unless a doubt says otherwise, by our optimiser, in which a learned potential only chooses the next point. Each energy is then a single point with a search for lower electronic states, magnetic ones included. The values in HSE06-D3(BJ), rev-vdW-DF2 and RPBE are such single points on r²SCAN+rVV10's structures, and not those methods' own minima or saddles. RPBE has no dispersion term, so can put a state that dispersion binds, as it does a large adsorbed molecule, far too high.", "search": "Each slab was relaxed by DFT from the built lattice, with no search for rebuilt forms, so a lower form may exist."}, "known_errors": ["This sort of step missed our check against measurements. Against 6 measured segregation enthalpies on Si(001) and Ge(001), r²SCAN+rVV10 was off by 0.29 eV on average (53% of their mean size), and too low in 4. On the same structures the error was 0.30 eV (53%) in HSE06-D3(BJ), 0.26 eV (47%) in rev-vdW-DF2, 0.28 eV (51%) in RPBE. Of 9 differences over 0.3 eV between those cases, r²SCAN+rVV10 had the right sign in 8, and was off by 0.39 eV (72%) on average. The references are all one laboratory's, from growth that may not have reached equilibrium, and no compound was checked.", "On our structures, mostly of non-metals, VASP's single points repeated 133 of r²SCAN+rVV10's barriers to 0.008 eV on average (1% of their mean size), and 159 reaction energies to 0.012 eV (1%). A finer k-mesh moved such values by under 0.01 eV on average (under 1%), and by 0.17 eV at most.", "Segregation energies can depend more on the k-mesh than that average, where the dopant gives a carrier. A dopant can also give its carrier to the surface's own states, and its energy then needn't have levelled off by the deep reference's layer.", "Energies are electronic ones, extrapolated to no smearing, with no zero-point, thermal or entropy terms and no spin–orbit coupling. They hold for this slab and coverage, and the slab's size wasn't varied for this case."], "doubts": ["Some of these results are doubtful; see the notes after them."], "values": [{"quantity": "segregation energy to the top atomic layer", "definition": "The neutral slab's energy with the S atom there, less that with it in the eighth atomic layer, so it's negative where the shallower site is favoured. There is one S atom to 125 Å² of the face, so neither state is the dilute bulk's. In a covered site the S atom starts bonded to that site's H.", "eV": {"r²SCAN+rVV10": -0.68, "HSE06-D3(BJ)": -0.69, "rev-vdW-DF2": -0.6, "RPBE": -0.67}, "agreement": "The slab's 3 methods with dispersion agree on the sign, and span 0.09 eV, or 13% of r²SCAN+rVV10's value. RPBE, without dispersion, has the same sign as r²SCAN+rVV10."}, {"quantity": "segregation energy to the second atomic layer", "definition": "As for the value before, at this site.", "eV": {"r²SCAN+rVV10": -0.57, "HSE06-D3(BJ)": -0.56, "rev-vdW-DF2": -0.55, "RPBE": -0.62}, "agreement": "The slab's 3 methods with dispersion agree on the sign, and span 0.02 eV, or 4% of r²SCAN+rVV10's value. RPBE, without dispersion, has the same sign as r²SCAN+rVV10."}, {"quantity": "segregation energy to the third atomic layer", "definition": "As for the value before, at this site.", "eV": {"r²SCAN+rVV10": -0.03, "HSE06-D3(BJ)": -0.04, "rev-vdW-DF2": -0.01, "RPBE": 0.0}, "agreement": "The slab's 3 methods with dispersion agree on the sign, and span 0.03 eV."}, {"quantity": "segregation energy to the fourth atomic layer", "definition": "As for the value before, at this site.", "eV": {"r²SCAN+rVV10": 0.0, "HSE06-D3(BJ)": 0.0, "rev-vdW-DF2": 0.01, "RPBE": 0.01}, "agreement": "The slab's 3 methods with dispersion span 0.01 eV."}, {"quantity": "segregation energy to the top atomic layer, with that site's H gone to the gas as ½ H₂", "definition": "The energy of the slab with a bare S atom in its top layer and of half a H₂ molecule, less that of the wholly covered slab with the S atom in the eighth atomic layer.", "eV": {"r²SCAN+rVV10": -1.26, "HSE06-D3(BJ)": -1.16, "rev-vdW-DF2": -1.19, "RPBE": -1.38}, "agreement": "The slab's 3 methods with dispersion agree on the sign, and span 0.10 eV, or 8% of r²SCAN+rVV10's value. RPBE, without dispersion, has the same sign as r²SCAN+rVV10."}], "notes": ["In HSE06-D3(BJ) the total moment of the state “S in the top atomic layer, without that site's H” doesn't fit the number of electrons, since levels are partly filled over the k-points. A state with a gap may lie lower in that method."], "states": {"about": "All of these are r²SCAN+rVV10's, unless a key names another method. An atom's number is its place in the cell, and a bonded neighbour is any atom within about 1.3 times the sum of the covalent radii, which at a saddle can be a mere contact. Bader's charges are left out where their basins were doubtful, and on a slab with covalent bonds between like atoms, where their signs can mislead. Löwdin's are on another scale, and are too positive by the electrons that their orbitals miss, as their mean shows. A slab's gap and edges are those of the whole thin slab at its k-points, surface states and underside included, so they aren't the material's own. Those points omit Γ, so they can overstate even the slab's gap, and serve only to compare states. Where a molecule has no bound empty level, its LUMO is a state of its box. The dipole is the whole cell's, and is positive where its positive end is on top.", "each": [{"state": "S in the top atomic layer", "formula": "Ge₁₀₇H₁₈S", "forms_relaxed_by_dft": 1, "bonded_neighbours_Å": {"S5": "H125 1.38, Ge14 2.42, Ge18 2.42"}, "loewdin_charges_e": {"S5": 0.04, "mean of all atoms": 0.03}, "gap_eV": {"r²SCAN+rVV10": 0.8, "HSE06-D3(BJ)": 1.15}, "band_edges_from_the_vacuum_eV": {"r²SCAN+rVV10": {"highest_filled": -4.55, "lowest_empty": -3.75}, "HSE06-D3(BJ)": {"highest_filled": -4.7, "lowest_empty": -3.55}}, "dipole_e_Å": 0.02, "positions_Å": "S5 2.66 5.39 25.04; Ge14 2.13 3.35 23.85; Ge18 4.16 6.87 23.85; H125 3.76 4.76 25.59"}, {"state": "S in the second atomic layer", "formula": "Ge₁₀₇H₁₈S", "forms_relaxed_by_dft": 2, "bonded_neighbours_Å": {"S14": "Ge23 2.33, Ge1 2.38, Ge5 2.38"}, "loewdin_charges_e": {"S14": -0.07, "mean of all atoms": 0.03}, "gap_eV": {"r²SCAN+rVV10": 0.88, "HSE06-D3(BJ)": 1.25}, "band_edges_from_the_vacuum_eV": {"r²SCAN+rVV10": {"highest_filled": -4.79, "lowest_empty": -3.91}, "HSE06-D3(BJ)": {"highest_filled": -4.96, "lowest_empty": -3.71}}, "dipole_e_Å": -0.16, "positions_Å": "Ge1 0.11 2.35 24.47; Ge5 2.02 5.66 24.47; S14 2.01 3.46 23.57; Ge23 1.95 3.49 21.23"}, {"state": "S in the third atomic layer", "formula": "Ge₁₀₇H₁₈S", "forms_relaxed_by_dft": 2, "bonded_neighbours_Å": {"S23": "Ge14 2.32, Ge28 2.40, Ge32 2.40"}, "loewdin_charges_e": {"S23": -0.12, "mean of all atoms": 0.03}, "gap_eV": {"r²SCAN+rVV10": 0.68, "HSE06-D3(BJ)": 0.97}, "band_edges_from_the_vacuum_eV": {"r²SCAN+rVV10": {"highest_filled": -4.43, "lowest_empty": -3.74}, "HSE06-D3(BJ)": {"highest_filled": -4.53, "lowest_empty": -3.56}}, "dipole_e_Å": 0.08, "positions_Å": "Ge14 2.20 3.35 23.92; S23 2.90 2.94 21.75; Ge28 2.11 0.99 20.60; Ge32 4.20 4.61 20.60"}, {"state": "S in the fourth atomic layer", "formula": "Ge₁₀₇H₁₈S", "forms_relaxed_by_dft": 2, "bonded_neighbours_Å": {"S31": "Ge40 2.36, Ge22 2.38, Ge26 2.38"}, "loewdin_charges_e": {"S31": -0.12, "mean of all atoms": 0.03}, "gap_eV": {"r²SCAN+rVV10": 0.73, "HSE06-D3(BJ)": 1.02}, "band_edges_from_the_vacuum_eV": {"r²SCAN+rVV10": {"highest_filled": -4.57, "lowest_empty": -3.84}, "HSE06-D3(BJ)": {"highest_filled": -4.68, "lowest_empty": -3.67}}, "dipole_e_Å": -0.08, "positions_Å": "Ge22 -2.05 3.41 21.37; Ge26 0.02 7.00 21.37; S31 -0.76 5.06 20.23; Ge40 -0.04 4.64 18.02"}, {"state": "S in the eighth atomic layer", "formula": "Ge₁₀₇H₁₈S", "forms_relaxed_by_dft": 2, "bonded_neighbours_Å": {"S68": "Ge77 2.36, Ge55 2.39, Ge59 2.39"}, "loewdin_charges_e": {"S68": -0.12, "mean of all atoms": 0.03}, "gap_eV": {"r²SCAN+rVV10": 0.65, "HSE06-D3(BJ)": 0.93}, "band_edges_from_the_vacuum_eV": {"r²SCAN+rVV10": {"highest_filled": -4.52, "lowest_empty": -3.87}, "HSE06-D3(BJ)": {"highest_filled": -4.62, "lowest_empty": -3.7}}, "dipole_e_Å": -0.07, "positions_Å": "Ge55 -0.06 2.27 14.87; Ge59 2.01 5.85 14.86; S68 1.24 3.90 13.70; Ge77 1.97 3.48 11.50"}, {"state": "S in the top atomic layer, without that site's H", "formula": "Ge₁₀₇H₁₇S", "forms_relaxed_by_dft": 1, "bonded_neighbours_Å": {"S5": "Ge17 2.39, Ge18 2.42, Ge14 2.42"}, "loewdin_charges_e": {"S5": -0.18, "mean of all atoms": 0.03}, "gap_eV": {"r²SCAN+rVV10": 0.0, "HSE06-D3(BJ)": 0.0}, "dipole_e_Å": 0.01, "positions_Å": "S5 2.01 5.77 24.54; Ge14 1.96 3.45 23.84; Ge17 0.04 6.91 23.82; Ge18 3.99 6.98 23.84"}, {"state": "H₂ in the gas", "formula": "H₂", "bonded_neighbours_Å": {"H1": "H2 0.74"}, "loewdin_charges_e": {"H1": 0.04, "mean of all atoms": 0.04}, "homo_lumo_gap_eV": {"r²SCAN+rVV10": 10.91, "HSE06-D3(BJ)": 11.48}}]}, "notes_on_the_results": {"doubts": ["As DFT relaxed the state “S in the second atomic layer”, Ge2–S14 parted.", "As DFT relaxed the state “S in the third atomic layer”, S23–Ge31 parted.", "As DFT relaxed the state “S in the fourth atomic layer”, Ge23–S31 parted.", "The slab is bonded otherwise in the state “S in the top atomic layer” than in “S in the eighth atomic layer” (Ge56–Ge68 formed), so the energy between them includes that rebuilding.", "The slab is bonded otherwise in the state “S in the second atomic layer” than in “S in the eighth atomic layer” (Ge56–Ge68 formed, and Ge2–S14 parted), so the energy between them includes that rebuilding.", "The slab is bonded otherwise in the state “S in the third atomic layer” than in “S in the eighth atomic layer” (Ge56–Ge68 formed, and S23–Ge31 parted), so the energy between them includes that rebuilding.", "The slab is bonded otherwise in the state “S in the fourth atomic layer” than in “S in the eighth atomic layer” (Ge56–Ge68 formed, and Ge23–S31 parted), so the energy between them includes that rebuilding.", "In the state “S in the top atomic layer”, S5–Ge17 has opened to 2.95 Å, so the dopant doesn't have all of that site's bonds."]}, "run_times": ["r²SCAN+rVV10 relaxation in our DFT code, with the learned potential PET-MAD choosing the steps, 9 runs (126 atoms): 182 to 1,099 s each on 16 vCPUs (AMD EPYC, Intel Xeon).", "r²SCAN+rVV10 single point in our DFT code, with a search for lower electronic states, 9 runs (126 atoms): 293 to 1,163 s each on 16 vCPUs (AMD EPYC, AMD EPYC 9755, Intel Xeon, Intel Xeon 6975P-C).", "r²SCAN+rVV10 relaxation in our DFT code, with the learned potential PET-MAD choosing the steps (125 atoms): 212 s on 32 vCPUs (AMD EPYC).", "r²SCAN+rVV10 single point in our DFT code, with a search for lower electronic states (125 atoms): 1,220 s on 32 vCPUs (Intel Xeon).", "r²SCAN+rVV10 relaxation of a molecule in our DFT code, with the learned potential PET-MAD choosing the steps (2 atoms): 15 s on 8 vCPUs (AMD EPYC).", "r²SCAN+rVV10 single point of a molecule in our DFT code, with a search for lower electronic states (2 atoms): 18 s on 8 vCPUs (AMD EPYC).", "rev-vdW-DF2 single point in our DFT code, with a search for lower electronic states, 5 runs (126 atoms): 217 to 472 s each on 16 vCPUs (AMD EPYC, AMD EPYC 9755, Intel Xeon).", "RPBE single point in our DFT code, with a search for lower electronic states, 5 runs (126 atoms): 189 to 372 s each on 16 vCPUs (AMD EPYC, AMD EPYC 9755, Intel Xeon).", "HSE06-D3(BJ) single point in our DFT code, with a search for lower electronic states, 6 runs (125 to 126 atoms): 35 to 44 s each on one H100.", "rev-vdW-DF2 single point in our DFT code, with a search for lower electronic states (125 atoms): 104 s on 32 vCPUs (AMD EPYC).", "RPBE single point in our DFT code, with a search for lower electronic states (125 atoms): 167 s on 32 vCPUs (Intel Xeon).", "rev-vdW-DF2 single point of a molecule in our DFT code, with a search for lower electronic states (2 atoms): 9 s on 8 vCPUs (AMD EPYC).", "RPBE single point of a molecule in our DFT code, with a search for lower electronic states (2 atoms): 6 s on 8 vCPUs (AMD EPYC).", "HSE06-D3(BJ) single point of a molecule in our DFT code, with a search for lower electronic states (2 atoms): 9 s on 8 vCPUs (AMD EPYC).", "ωB97M-V single point of a molecule in our DFT code, with a search for lower electronic states (2 atoms): 22 s on 8 vCPUs (AMD EPYC)."]}